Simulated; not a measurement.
{"formula": "La2Y3Pd2", "space_group": "C2/m", "property": "surface energy and work function", "of": {"face": "(2 0 -1)", "terminations": ["La, with La at 0.13 Å beneath it as cut", "Y, with Pd at 0.73 Å beneath it as cut"]}, "method": {"name": "r²SCAN on a slab", "program": "dft", "known_error": "In our r²SCAN tests on four faces of Fe and Ni, work functions were 0.25 to 1.0 eV too low, and Fe's mean surface energy matched measurement; other magnets' are untested."}, "notes": ["The slab was started in the crystal's magnetic order, and no other was tried at the face.", "The surface stress is rough: in our test on one face of a metal, it went from 0.8 to 1.9 N/m with the mesh and the thickness.", "The cut breaks 21.7 La–Y (3.74 to 3.84 Å), 6.2 La–Pd (3.13 Å) and 3.1 Y–Y (3.66 Å) bonds per nm², for the two new faces together.", "The slab's two sides differ, so its energy and stress are their means, and any pair of numbers is in the order of the terminations.", "The slab is bare and stoichiometric. A learned potential (PET-OMat) chose its cut and starting positions, from which r²SCAN relaxed it, with its middle held. A reconstruction may have been missed, and no other thickness was tried.", "The remaining notes are on the crystal's structure and ground state.", "r²SCAN can give a metal moments that are too large, or that the real one lacks, and can choose the wrong order."], "structure": {"cell": {"a": 12.805, "b": 3.789, "c": 9.329, "beta": 117.73}, "sites": [["La", "4i", 0.3384, 0, 0.1875], ["Y", "2a", 0, 0, 0], ["Y", "4i", 0.1161, 0, 0.4376], ["Pd", "4i", 0.3358, 0, 0.76]], "relaxed_in": "r²SCAN", "starting_structure": "a calculated one from the Alexandria database", "slab": {"atoms": 14, "thickness_A": 12.4, "surface_cell": {"a": 3.79, "b": 8.72, "gamma": 77.5}}}, "values": {"mean_surface_energy_J_per_m2": 0.9, "work_function_eV": [2.84, 2.98], "mean_tensile_surface_stress_averaged_over_directions_N_per_m": 0.4, "outer_atoms_move_out_from_slab_middle_A": [{"La": -0.12}, {"Y": -0.17}]}, "ground_state": {"method": "r²SCAN", "program": "dft", "energy_above_hull_meV_per_atom": 17, "magnetic_order": "ferromagnetic"}, "notes_on_the_results": {"notes": ["Another cut of this face gives 0.95 J/m², as the mean of its two sides.", "Another cut of this face gives 1.0 J/m²."]}, "run_times": {"this_property": ["The learned potential PET-OMat, first guess at the structure, which DFT may not use (7 atoms): 11 s on 4 vCPUs (AMD EPYC).", "The learned potential PET-OMat, screening and relaxations of candidate slabs, 3 runs (at most 96 atoms): from 24 s (1 face) to 1.7 min (15 faces) on 16 vCPUs (Intel Xeon), summing to 2.5 min.", "r²SCAN relaxation in a fixed cell, 7 runs (spin-polarised, cell with vacuum): from 2.1 min (14 atoms, 60 k-points, 6 steps) to 10 min (28 atoms, 30 k-points, 8 steps) on 16 vCPUs, summing to 28 min.", "r²SCAN single point, 13 runs (spin-polarised): from 84 s (14 atoms, 135 k-points, cell with vacuum) to 7.3 min (28 atoms, 60 k-points, cell with vacuum) on 16 vCPUs, summing to 49 min.", "Together these used 21 vCPU-hours.", "These runs were for 7 cuts of its faces together."]}}